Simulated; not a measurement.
{"formula": "FrAs4O6Cl", "space_group": "P6/mmm", "property": "relaxed structure and formation energy", "method": {"name": "r²SCAN+rVV10", "program": "dft", "known_error": "On layered crystals in our tests, it missed measured formation enthalpies by 0.08 eV per atom and volumes by 1.9% on average."}, "notes": ["A learned potential took the relaxation's first steps, and DFT finished it. No distortion of lower symmetry was looked for, except any that an order of spins or orbitals brings, so the crystal may be unstable against one.", "The values with spin–orbit coupling rest on a further run, with no atom moved. All the others leave it out.", "The hull is built from a list of measured and predicted phases of these elements, in the same method. Most of those were relaxed by a learned potential and then loosely by DFT, which in a few left the potential's cell as it was.", "Our list of phases has no other structure of this formula, so none was compared.", "Nearly all the compounds of Fr from which the hull is built are copies of like elements' compounds, so a missing competing phase is likelier than usual.", "Francium has no stable isotope, so this crystal is radioactive.", "The gap in r²SCAN+rVV10 is typically 20 to 30% too narrow, by our tests."], "values": {"formation_energy_eV_per_atom": -1.479, "energy_above_hull_meV_per_atom": 0, "band_gap_eV": 3.91, "gap_is_direct": false, "least_direct_gap_eV": 4.04, "density_g_per_cm3": 4.7, "volume_Å3_per_atom": 19.25, "magnetic_order": "none", "formation_energy_with_spin_orbit_eV_per_atom": -1.477, "band_gap_with_spin_orbit_eV": 3.9, "least_direct_gap_with_spin_orbit_eV": 4.03, "dimensions_of_bonding": 2, "is_polar": false, "nearest_neighbours_Å": {"As–O": 1.8, "Fr–O": 3.33, "As–Cl": 3.53}, "neighbours": {"Fr": "12 O at 3.33 Å", "As": "3 O at 1.80 Å [AsO₃ trigonal pyramid]", "O": "2 As at 1.80 Å (115° apart) and 2 Fr at 3.33 Å", "Cl": "12 As at 3.53 Å"}, "lowest_mixture_of_other_formulas": [{"formula": "As2O3", "space_group": "P2_1/c", "share_of_atoms": 0.833, "formation_energy_eV_per_atom": -1.299, "structure_is_from": "the Materials Project"}, {"formula": "FrCl", "space_group": "Pm-3m", "share_of_atoms": 0.167, "formation_energy_eV_per_atom": -2.266, "structure_is_by_analogy": true}], "energy_above_that_mixture_meV_per_atom": -18}, "structure": {"cell": {"a": 5.261, "c": 9.635}, "sites": [["Fr", "1a", 0, 0, 0], ["As", "4h", "1/3", "2/3", 0.3124], ["O", "6i", 0.5, 0, 0.2114], ["Cl", "1b", 0, 0, 0.5]], "relaxed_in": "r²SCAN+rVV10", "before_relaxation": {"source": "a guess, made by putting other elements into another crystal's structure, with its cell estimated from like compounds, by learned potentials and a fit to DFT's volumes", "space_group": "P6/mmm", "cell": {"a": 5.314, "c": 9.697}, "sites": [["Fr", "1a", 0, 0, 0], ["As", "4h", "1/3", "2/3", 0.3085], ["O", "6i", 0.5, 0, 0.2078], ["Cl", "1b", 0, 0, 0.5]]}}, "notes_on_the_results": {"notes": ["Through its 3 O, As shares corners with 3 As (As–O–As 115°). That count leaves out Fr and Cl.", "The strongest bonds, judged by their lengths, form layers and single Cl atoms, and the shortest contact between those is As–Cl at 3.53 Å.", "The formation energy is relative to bcc Fr (a calculated form, as the solid has never been made), grey As, O₂ molecules and Cl₂ molecules.", "The relaxed crystal is itself among the listed phases, one built by analogy with a form of CsAs₄O₆Cl.", "No moments survive from a start with parallel spins.", "The band gap is indirect, from M to Γ. The least direct gap lies at Γ."]}, "run_times": {"relaxation_and_ground_state": ["The learned potential PET-MAD, first guess at the structure, which DFT may not use (12 atoms): 16 s on 4 vCPUs (AMD EPYC).", "r²SCAN+rVV10 single point, 2 runs (12 atoms): 21 s (32 k-points) and 47 s (75 k-points, spin-polarised) on 4 vCPUs (Intel Xeon).", "r²SCAN+rVV10 relaxation (12 atoms, 75 k-points, 7 steps): 2.0 min on 4 vCPUs (Intel Xeon).", "r²SCAN+rVV10 relaxation (12 atoms, 196 k-points, 2 steps): 42 s on 16 vCPUs (Intel Xeon).", "r²SCAN+rVV10 single point with band energies (12 atoms, 75 k-points, bands at 49 k-points): 6 s on 16 vCPUs (AMD EPYC).", "r²SCAN+rVV10 single point with band energies (12 atoms, 75 k-points, bands at 8 k-points): 23 s on 4 vCPUs (Intel Xeon).", "r²SCAN+rVV10+SOC single point with band energies (12 atoms, 32 k-points, bands at 10 k-points): 16 s on 16 vCPUs (AMD EPYC).", "Together these used 32 vCPU-minutes."]}}